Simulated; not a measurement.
{"formula": "Au3NbTe4", "space_group": "P-43m", "property": "second-order optical susceptibility", "method": {"name": "r²SCAN perturbation theory to third order, for the electrons at low frequency with the ions held, on the structure from r²SCAN+rVV10", "program": "The DFT code, with our own scripts for the figures over directions", "known_error": "In our tests on CdTe, ZnGeP₂, GaAs and ZnO, whose gaps in r²SCAN are under 1.5 eV, the largest entries were 1.2, 1.2, 1.35 and 3.2 times those measured with infrared light (ZnO's by Zu et al., arXiv:2304.14532), and a smaller entry was far rougher."}, "notes": ["The response has local fields but no excitons, and keeps r²SCAN's own gap, which is about 1.2 eV on its k-mesh, though a mesh can miss the band edges.", "d is half of χ⁽²⁾, in Voigt's notation with x, y and z along a, b and c. Symmetry, and Kleinman's at low frequency, gives the entries that aren't listed, and all change sign in the inverted crystal.", "A powder's d is Kurtz and Perry's root mean square over orientations, which ignores phase matching. The largest d is a size, without its sign.", "A direction in square brackets is a lattice vector's.", "The values leave out spin–orbit coupling.", "The remaining notes are on the crystal's structure and ground state.", "Without spin–orbit coupling, a narrow gap in r²SCAN+rVV10 of a compound of Sb, Te, Hg or Tl can be too wide as well as too narrow."], "values": {"powder_d_pm_per_V": 12.0, "largest_d_with_pump_and_harmonic_polarised_alike_pm_per_V": 16.4, "light_polarised_for_that_d": "along [111]", "d_pm_per_V": {"d14": 14.2}, "refractive_index": 3.193, "miller_ratio_pm_per_V": 0.015}, "structure": {"cell": {"a": 6.209}, "sites": [["Au", "3c", 0, 0.5, 0.5], ["Nb", "1b", 0.5, 0.5, 0.5], ["Te", "4e", 0.2462, 0.2462, 0.2462]], "relaxed_in": "r²SCAN+rVV10", "starting_structure": "a calculated one from the Alexandria database"}, "ground_state": {"method": "r²SCAN+rVV10", "program": "dft", "energy_above_hull_meV_per_atom": 1, "magnetic_order": "none"}, "notes_on_the_results": {"notes": ["Miller's ratio is the powder's d over the cube of the mean linear susceptibility. The run bounds its own numerical error at 0.29 pm/V in an entry of d."]}, "run_times": {"this_property": ["r²SCAN DFPT Raman tensors and χ⁽²⁾ with their ground state (8 atoms, 4×4×4 k-mesh, 6×6×6 k-mesh for the density and further k-points of its own for the field's response): 79 s on 16 vCPUs (Intel Xeon)."]}}